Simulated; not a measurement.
{"formula": "C5H6Cl3GeN", "space_group": "P2_1/c", "property": "electric field gradients and quadrupole couplings", "method": {"name": "r²SCAN+rVV10", "program": "dft", "known_error": "In our tests on 74 crystals, 83 quadrupole couplings of various elements lay typically 10% from the measured ones, and within 25% four times in five, though small ones can be far off."}, "notes": ["The gradients are for atoms at rest. Vzz is the tensor's principal value of largest size. A coupling is the size of eQVzz/h, for the isotope's tabulated quadrupole moment Q (Stone, IAEA, INDC(NDS)-0833, 2021). A site's number counts its element's sites in the structure's order.", "Our tests had no ²H, and no ¹⁴N in a molecule. Where water or a CH₃, NH₃ or NH₄ group turns, a measured coupling is an average, and can be far smaller.", "The remaining notes are on the crystal's structure and ground state.", "In a crystal of molecules, the gap in r²SCAN+rVV10 was typically 35 to 45% narrower than by G₀W₀ in our tests."], "caution": "Some of these results are doubtful; see the notes after them.", "values": {"sites": {"N": {"Vzz_1e21_V_per_m2": 1.59, "asymmetry": 0.88, "isotope": "14N", "quadrupole_coupling_size_MHz": 0.783, "highest_NQR_line_MHz": 0.76}, "H1": {"Vzz_1e21_V_per_m2": 2.87, "asymmetry": 0.05, "isotope": "2H", "quadrupole_coupling_size_MHz": 0.198, "highest_NQR_line_MHz": 0.151}, "H2": {"Vzz_1e21_V_per_m2": 2.81, "asymmetry": 0.07, "isotope": "2H", "quadrupole_coupling_size_MHz": 0.194, "highest_NQR_line_MHz": 0.149}, "H3": {"Vzz_1e21_V_per_m2": 3.17, "asymmetry": 0.13, "isotope": "2H", "quadrupole_coupling_size_MHz": 0.219, "highest_NQR_line_MHz": 0.171}, "H4": {"Vzz_1e21_V_per_m2": 2.72, "asymmetry": 0.04, "isotope": "2H", "quadrupole_coupling_size_MHz": 0.188, "highest_NQR_line_MHz": 0.143}, "H5": {"Vzz_1e21_V_per_m2": 2.8, "asymmetry": 0.07, "isotope": "2H", "quadrupole_coupling_size_MHz": 0.193, "highest_NQR_line_MHz": 0.148}, "H6": {"Vzz_1e21_V_per_m2": 2.85, "asymmetry": 0.04, "isotope": "2H", "quadrupole_coupling_size_MHz": 0.197, "highest_NQR_line_MHz": 0.15}, "Ge": {"Vzz_1e21_V_per_m2": -10.6, "asymmetry": 0.08, "isotope": "73Ge", "quadrupole_coupling_size_MHz": 50.1, "highest_NQR_line_MHz": 8.35}, "C1": {"Vzz_1e21_V_per_m2": 3.1, "asymmetry": 0.14}, "C2": {"Vzz_1e21_V_per_m2": -3.56, "asymmetry": 0.75}, "C3": {"Vzz_1e21_V_per_m2": 4.57, "asymmetry": 0.1}, "C4": {"Vzz_1e21_V_per_m2": -3.64, "asymmetry": 0.76}, "C5": {"Vzz_1e21_V_per_m2": 3.21, "asymmetry": 0.17}, "Cl1": {"Vzz_1e21_V_per_m2": 14.0, "asymmetry": 0.17, "Vzz_axis": "towards a neighbouring Ge", "isotope": "35Cl", "quadrupole_coupling_size_MHz": 27.7, "highest_NQR_line_MHz": 13.9}, "Cl2": {"Vzz_1e21_V_per_m2": 14.2, "asymmetry": 0.05, "Vzz_axis": "towards a neighbouring Ge", "isotope": "35Cl", "quadrupole_coupling_size_MHz": 28.1, "highest_NQR_line_MHz": 14.0}, "Cl3": {"Vzz_1e21_V_per_m2": 14.9, "asymmetry": 0.08, "Vzz_axis": "towards a neighbouring Ge", "isotope": "35Cl", "quadrupole_coupling_size_MHz": 29.5, "highest_NQR_line_MHz": 14.8}}}, "structure": {"cell": {"a": 8.669, "b": 9.316, "c": 11.177, "beta": 102.02}, "sites": [["N", "4e", 0.2375, 0.1383, 0.0534], ["H", "4e", 0.0756, 0.051, 0.6028], ["H", "4e", 0.0827, 0.1907, 0.1639], ["H", "4e", 0.2353, 0.0335, 0.0798], ["H", "4e", 0.2362, 0.527, 0.9509], ["H", "4e", 0.3892, 0.089, 0.9393], ["H", "4e", 0.3962, 0.1558, 0.3682], ["Ge", "4e", 0.2671, 0.7239, 0.2249], ["C", "4e", 0.146, 0.1262, 0.5635], ["C", "4e", 0.1489, 0.2325, 0.0998], ["C", "4e", 0.2352, 0.0842, 0.4794], ["C", "4e", 0.3242, 0.1743, 0.9718], ["C", "4e", 0.325, 0.1853, 0.4331], ["Cl", "4e", 0.0618, 0.6093, 0.6926], ["Cl", "4e", 0.267, 0.6908, 0.4324], ["Cl", "4e", 0.4617, 0.6017, 0.7543]], "relaxed_in": "r²SCAN+rVV10", "starting_structure": "a measured one from the Crystallography Open Database"}, "ground_state": {"method": "r²SCAN+rVV10", "program": "dft", "energy_above_hull_meV_per_atom": 141, "magnetic_order": "none"}, "notes_on_the_results": {"notes": ["By Löwdin's projections, Cl1's p orbital along the axis of Vzz holds 1.63 electrons, and the two across it 1.93 each on average; Cl2's p orbital along the axis of Vzz holds 1.63 electrons, and the two across it 1.92 each on average; Cl3's p orbital along the axis of Vzz holds 1.62 electrons, and the two across it 1.93 each on average. These counts move charge from anions to cations, so they compare only between sites with like neighbours, and to about 0.03 electron. In our tests such counts followed large changes of a gradient, but not always those of about 10%.", "Where the asymmetry is near 1, Vzz's sign and axis say little."]}, "run_times": {"this_property": ["r²SCAN+rVV10 single point with electric field gradients (64 atoms, 54 k-points): 30 s on 16 vCPUs (Intel Xeon).", "r²SCAN+rVV10 single point (64 atoms, 54 k-points): 48 s on 16 vCPUs (Intel Xeon).", "Together these used 21 vCPU-minutes."]}}